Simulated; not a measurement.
{"formula": "Sr2GaSiP", "space_group": "P2_1/m", "property": "point defect", "of": {"defect": "N on Si's site"}, "method": {"name": "HSE06 supercell at one k-point, with the atoms held where r²SCAN+rVV10 left them after a search in PBEsol, and corrected for its size", "program": "VASP 6.6.1, with our DFT code for the band gap and the permittivities, and pydefect 0.10.1 for the correction"}, "notes": ["Charges from +1 to −1 were calculated, in a supercell of 50 atoms whose images lie 10.9 Å apart. There, at one mean-value k-point, away from Γ, VASP relaxed eleven defect structures with PBEsol, and then, with r²SCAN+rVV10, the best at each charge that the defect held. A relaxation stops, often at its first step in the second functional, once it is predicted to gain under 4 meV more in the first or 8 meV in the second, and that gain is counted. One that runs out of steps may have up to 50 meV left. The size correction (after Kumagai and Oba) uses a static permittivity of 17 to 26 by axis.", "Only the nearest neighbours are listed, so longer bonds may be left out."], "caution": "Some of these results are doubtful; see the notes after them.", "structure": {"cell": {"a": 7.446, "b": 4.199, "c": 9.317, "beta": 107.5}, "sites": [["Sr", "2e", 0.1842, 0.25, 0.4029], ["Sr", "2e", 0.231, 0.25, 0.964], ["Ga", "2e", 0.5024, 0.25, 0.7344], ["Si", "2e", 0.68, 0.25, 0.3004], ["P", "2e", 0.823, 0.25, 0.8232]], "relaxed_in": "r²SCAN+rVV10", "starting_structure": "a calculated one from the Alexandria database"}, "values": {"host_band_gap_eV": 0.44, "stable_charges": [1, -1], "further_charges_may_be_stable": true, "transition_levels": [{"charges": "+1/-1", "above_valence_band_eV": 0.36, "below_conduction_band_eV": 0.08}]}, "ground_state": {"method": "r²SCAN+rVV10", "program": "our DFT code", "energy_above_hull_meV_per_atom": 102, "magnetic_order": "none"}, "notes_on_the_results": {"notes": ["VASP then ran HSE06 on three of the defect's structures and on the perfect cell, with the atoms held. Those are the states that were stable in r²SCAN or might become so, and the hybrid hasn't tested any other charge. The valence-band top is the perfect cell's highest level, moved by r²SCAN's step from its k-point to the true top, and the gap of 0.4 eV is HSE06's by our DFT code.", "As the Fermi level rises through the gap, the defect's charge goes from +1 to −1. (+1/−1) lies 0.36 eV above the valence-band top and 0.08 eV below the conduction-band bottom. It takes more than one electron at once, but there the charge 0 lies 0.02 eV higher, so near that a negative U isn't shown.", "Counting from the valence-band top, the study from r²SCAN+rVV10's energies, in the same gap, has (+1/0) at 0.29 eV; (0/−1) at 0.29 eV.", "At a charge of +1, it has 2 Ga at 1.99 Å and 3 Sr at 2.83 to 2.96 Å, where Si had 2 Ga at 2.47 Å and 4 Sr at 3.38 to 3.45 Å (of which 2 Sr are now 4.34 to 4.38 Å away), and lies 1.1 Å off the site. At a charge of −1, it has 2 Ga at 2.00 to 2.05 Å and 3 Sr at 2.61 to 2.75 Å, where Si had 2 Ga at 2.47 Å and 4 Sr at 3.38 to 3.45 Å (of which 2 Sr are now 4.47 to 4.72 Å away), and lies 1.4 Å off the site, and one Ga atom has moved 1.0 Å towards the defect's site.", "The level (+1/−1) lies so near the conduction-band bottom that the charge −1 may not be stable.", "The remaining notes are on the crystal's structure and ground state.", "In r²SCAN+rVV10, a gap as narrow as this crystal's is often half the real one, or less."], "on_the_method": {"known_error": "Twenty donors' levels were 0.13 eV from measured ones on average, but the eight deeper than 0.1 eV were 0.3 off and the worst 1.2."}}, "run_times": {"this_property": ["Our DFT code, r²SCAN single point, 2 runs (10 atoms): 6 s (36 k-points) and 14 s (144 k-points) on 4 vCPUs (AMD EPYC).", "Our DFT code, r²SCAN single point with band energies (10 atoms, 90 k-points, bands at 157 k-points): 9 s on 16 vCPUs (AMD EPYC).", "Our DFT code, r²SCAN single point with band energies, 2 runs (10 atoms): 15 s (90 k-points, bands at 35 k-points) and 36 s (72 k-points, bands at 4 k-points) on 4 vCPUs.", "Our DFT code, HSE06 single point with band energies, 4 runs (10 atoms, 70 k-points): from 1.9 min (bands at 4 k-points) to 9.0 min (bands at 8 k-points) on 16 vCPUs, summing to 18 min.", "Our DFT code, r²SCAN DFPT Γ-point phonons, permittivity and Born charges with their ground state (10 atoms, 144 k-points, further k-points of its own for the field's response): 3.4 min on 16 vCPUs (AMD EPYC).", "pydefect, finite-size charge corrections, 11 runs: 2 to 3 s each on 4 vCPUs (AMD EPYC), summing to 26 s.", "Its runs, timed or not, include those on the perfect crystal, and the semilocal search for the defect's structures."]}}